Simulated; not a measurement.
{"title": "A matched pair for the selective deposition of La₂O₃: LaCp₃, with BuSH as the inhibitor, on TiN(100) and on SiO₂", "precursor": "LaCp₃ [tris(cyclopentadienyl)lanthanum]", "inhibitor": "BuSH [butanethiol]", "co-reactant": "H₂O [water]", "series": ["Selective deposition: each precursor, after BuSH [butanethiol], on two surfaces. The first is bare TiN(100), and the second is amorphous SiO₂ with 4.1 OH per nm²"], "method": "Plane-wave PAW DFT, on periodic slabs. Learned potentials quenched any glass and proposed the poses and paths, and r²SCAN+rVV10 refined the lowest, so it gives the structures, bond lengths and charges. The other functionals' energies are single points on those structures, with hybrids only where the slab has a gap. A lower pose or path may exist, and only a few sorts of first reaction were searched. On a layer those were up to three sorts at what is left of the surface, and one attack on the inhibitor.", "known_errors": "Such calculations failed our test of whether they predict a measured selectivity. A kinetic rule, which we fixed beforehand, turned their energies into a call of growth on one surface, on the other, or with no selectivity. It was right for 22 of 50 published cases (44%), where always saying “no selectivity” is right for 25. Of the 25 selective cases it got 6 and had 3 backwards, and it called 9 of the other 25 selective. Where all the functionals agreed it was right for 19 of 38. On 24 further cases it got 11, as does that same guess. This tests the slabs, the energies and that rule together, and says nothing of any one energy's accuracy. The simpler comparisons of rates that are given here weren't tested themselves, and neither they nor the methods' agreement should be read as a forecast of whether or where a film grows. Each surface is one small, ideal patch, which is taken to stay as it is. A rate is that of the most reactive site that was found, however scarce, so a face with few such sites can seem as reactive as one with many. Steps, grain boundaries, dirt, later reactions, the precursor's decomposition in the gas and the growth of nuclei are left out, so a ratio of first steps' rates isn't a film's selectivity. This method's transition states missed our check against measurements: r²SCAN+rVV10 put 18 of 19, mostly of small molecules on silicon and metals, lower against the gas than experiments do, and was off by 0.38 eV on average (76% of their mean size, or 3.7 decades in a rate at 250 °C), and rev-vdW-DF2 by 0.30 eV (59%). A second check judged r²SCAN+rVV10's mean errors by pass marks that we fixed beforehand. Its measurements are mostly of small molecules, and its desorptions mostly of weakly bound ones, near 200 K. The 55 free-energy barriers to desorption from metals were 22% off, mostly too high, which passes, but is no better than guessing one value for all (rev-vdW-DF2 was 30% off, mostly too low, and misses). Without Au and Ag r²SCAN+rVV10's error is 32%, which would miss. The 31 on bare oxides and graphite were 18% off, which passes (rev-vdW-DF2 was 29% off, and misses). The 20 prefactors of desorption were 1.5 decades off, mostly too high, which only just passes, but is no better than guessing one value for all. The 16 free-energy barriers to a first reaction on metals were 26% off, mostly too low, which misses (rev-vdW-DF2 was 26% off, mostly too low, and misses). The 14 free-energy barriers to a layer's decomposition on metals were 51% off, mostly too high, which misses, and is no better than guessing one value for all (rev-vdW-DF2 was 50% off, and misses). The worst was four times too high, in a perfect layer that left its fragments no free site, and 3 more layers gave no value. The 10 chances that a precursor reacts at a collision were 4.2 decades off, too high in 8, which misses, and is no better than guessing one value for all (rev-vdW-DF2 was 4.0 decades off, too high in 8, and misses). About half of those references are our estimates from the dose that saturates a face, whereas the calculation is for its best site. The 12 chances that H₂ or CH₄ reacts at a collision with a metal were 1.6 decades off, too high in 12, which passes (rev-vdW-DF2 was 1.0 decades off, too high in 10, and passes). The 43 full layers' densities were 27% off, which misses. On metals the outcome was right for 42 of 43 molecules that react on heating, and 18 of 27 that leave whole, which misses. Another 5 of its slowest cases hadn't ended. No rate was checked for a precursor of Mo, Ru or Hf, on a native oxide, or for any precursor on a layer. The SiO₂ slab isn't in its lowest form. The values here count from the slab as it was prepared, unless they say otherwise.", "definitions": "Energies are electronic ones, in eV, with no zero-point term. A binding energy, a top and a reaction energy count from the surface and the molecule apart, and are negative where they lie lower. A reaction's top is its highest saddle, or what stands in for one, and its products may lie higher still. Its barrier is that top above the whole molecule's bound state, as it's given. No barrier was searched between that state and the gas or a path's start, so the desorption barrier is taken as the binding's size. A reaction's values are those of the site where its path was followed, and its product may lie lower at another. A table of the fastest reaction's rates takes each method's own fastest at each temperature. But on a layer each reaction's way in from the gas was followed too, and gives the top where it's the harder step. A layer's loss counts from the intact layer, with any co-reactant apart. It's that of one of the better-held molecules, so a weaker one may go sooner, and the last ones later. A method that has no value for it is given r²SCAN+rVV10's in the fates. Those and the uptakes are a freshly dosed layer's, before any co-reactant. A star marks what is bound to the surface, and ·H a molecule or ligand that has taken up a hydrogen.", "rates": {"about": "Rates are by transition-state theory, from each named method's energies on r²SCAN+rVV10's structures, with a value for each temperature. The spread is the range of the methods' logarithms. rev-vdW-DF2 and optB88-vdW are close kin, so their agreement shows little. Gases are ideal, with their translation, rigid rotation, symmetry number and spin. Calculated vibrations are r²SCAN+rVV10's harmonic ones, of the whole molecule and of the surface's light atoms that it engages. A small imaginary one counts as real, and any under 50 cm⁻¹ is raised to that. Estimated vibrations come from a rule of ours, which turns a gas's rigid motions into soft vibrations and is fitted to calculated ones, so their prefactors are only typical ones. On 919 calculated states, most of them outside that fit, it misses the free energy's thermal part by 12% on average (about 13-fold in a rate at 280 °C), and by far more with bulky ligands, so it's shifted to match a like calculated state where there is one. For a bulky precursor that is bonded or reacting on an insulator's layer, that shift instead comes from fits of ours to how tightly its structure is held, made on about 4,000 calculated states. With each face left out in turn, they miss those states' thermal part by 5% on average (about threefold in a rate at 250 °C). They're less sure in the most crowded states, and at a top that is no saddle. On a conductor's layer the same fits are used, and are less sure, since they were made on insulators. They're corrected there by half of their mean miss on the clean face, for that precursor or else for others. Every site is taken to cover 0.2 nm², to match the calculated one, to ignore its neighbours and to trap each molecule that strikes it while it's empty. Desorption follows from that by detailed balance. “At once” marks a constant over kT/h, about 10¹³ s⁻¹, where this theory fails and no spread is given. A reaction's rate is how fast an unreacted site is converted for good, if that were its only reaction. A product can fall back until its by-product leaves, or until a further step uses it up, which is assumed to take a second. Only the time that a site spends unreacted is counted, so a rate can exceed that step's. A layer's group that leaves as a molecule counts as lost only once it's in the gas. An H atom that splits off an arriving molecule on a metal is assumed not to return. The rate includes the wait for a molecule, so it can't exceed the collisions, and methods that all reach that limit may still differ on the barrier. Tunnelling, other conformers and a weakly bound molecule's free gliding are left out, so the spread isn't the whole error. These are single steps on an ideal face, and not rates of growth.", "celsius": [150, 250, 350], "pressures_Pa": {"precursor": 10, "inhibitor": 100, "co-reactant": 100}}, "surfaces": {"TiN(100)": {"is": "bare TiN(100)", "work_function_eV": {"r²SCAN+rVV10": 2.79}}, "SiO₂": {"is": "amorphous SiO₂ with 4.1 OH per nm²", "note": "This is one patch of 1.5 nm² of one glass, whose sites differ from each other and from other patches'. It has strained small rings, and hollows about 5 Å deep.", "slab's_band_edges_from_the_vacuum_eV": {"r²SCAN+rVV10": {"highest_filled": -8.15, "lowest_empty": -1.93}, "HSE06-D3(BJ)": {"highest_filled": -9.09, "lowest_empty": -1.75}}}}, "precursor_on_the_clean_surfaces": {"TiN(100)": {"cell": "1.16 nm², 104 atoms before the gas, 3×3 k-points and 510 eV", "whole_molecule": {"held_by": "1 bond between its La and the face's N", "shortest_distances_Å": {"its La to the face's N": 3.14}, "bader_charge_of_the_bound_molecule_e": -0.13, "binding_energy_eV": {"r²SCAN+rVV10": -1.31, "rev-vdW-DF2": -1.02, "optB88-vdW": -1.3, "spread": "0.29 eV (22%)"}, "vibrations": "calculated", "desorption": {"log10_prefactor_per_second_at_250_C": 18.5, "log10_rate_constant_per_second": {"r²SCAN+rVV10": [4.1, 6.9, 8.7], "rev-vdW-DF2": [7.6, 9.7, 11.1], "optB88-vdW": [4.2, 7.0, 8.8], "spread": [3.5, 2.8, 2.4]}}}, "fastest_reaction_by_r²SCAN+rVV10_at_250_C": {"equation": "LaCp₃ → C₁₅H₁₄La* + H*, by C–H scission, on the face's metal atoms", "doubts": ["Some of these results are doubtful; see the notes after them."], "sort": "scission of one of its C–H bonds on the face's metal atoms", "lengths_at_its_top_Å": {"C–H, parting": 1.46}, "bader_charge_of_the_gas's_atoms_at_its_end_e": -1.18, "reaction_energy_eV": {"r²SCAN+rVV10": -1.32, "rev-vdW-DF2": -0.83, "optB88-vdW": -1.23, "spread": "0.49 eV (37%)"}, "vibrations": "calculated", "log10_prefactor_per_second_at_250_C": 13.6, "notes_on_the_results": {"doubts": ["By r²SCAN+rVV10 at 250 °C its H could return within a second, so its rate holds only if that H is carried off."]}}, "other_reactions": [{"equation": "LaCp₃ → La(C₅H₅)₂* + C₅H₅*", "doubts": ["Some of these results are doubtful; see the notes after them."], "r²SCAN+rVV10": {"reaction_energy_eV": -1.05}, "notes_on_the_results": {"doubts": ["At 250 °C its product mostly falls back.", "On its path the molecule comes near its periodic image, so the values include that contact."]}}, {"equation": "LaCp₃ → C₁₅H₁₄La* + H*, by C–H scission, with the H going to the face's N", "r²SCAN+rVV10": {"reaction_energy_eV": -0.58}, "notes_on_the_results": {"doubts": ["At 250 °C its product mostly falls back."]}}]}, "SiO₂": {"cell": "1.45 nm², 101 atoms before the gas, 1×1 k-points and 540 eV", "whole_molecule": {"held_by": "1 bond between its La and the face's O", "shortest_distances_Å": {"its La to the face's O": 2.76}, "its_most_stretched_bond": "La–C, by 4%", "bader_charge_of_the_bound_molecule_e": 0.05, "binding_energy_eV": {"r²SCAN+rVV10": -1.51, "rev-vdW-DF2": -1.4, "optB88-vdW": -1.75, "HSE06-D3(BJ)": -1.61, "ωB97M-V": -1.59, "spread": "0.35 eV (23%)"}, "vibrations": "calculated", "desorption": {"log10_prefactor_per_second_at_250_C": 18.0, "log10_rate_constant_per_second": {"r²SCAN+rVV10": [1.3, 4.5, 6.7], "rev-vdW-DF2": [2.6, 5.6, 7.6], "optB88-vdW": [-1.6, 2.2, 4.7], "HSE06-D3(BJ)": [0.2, 3.6, 5.9], "ωB97M-V": [0.4, 3.8, 6.0], "spread": [4.2, 3.4, 2.9]}}}, "fastest_reaction_by_r²SCAN+rVV10_at_250_C": {"equation": "O–H* + LaCp₃ → O–La(C₅H₅)₂* + CpH", "sort": "exchange of its C₅H₅ with the face's O–H", "lengths_at_its_top_Å": {"O–H, parting": 1.26, "H–C, forming": 1.37, "La–O, forming": 2.61}, "reaction_energy_with_the_by_product_in_the_gas_eV": {"r²SCAN+rVV10": -0.9, "rev-vdW-DF2": -0.87, "optB88-vdW": -1.18, "HSE06-D3(BJ)": -1.02, "ωB97M-V": -1.01, "spread": "0.31 eV (34%)"}, "desorption_barrier_of_the_by_product_eV": {"r²SCAN+rVV10": 0.67, "rev-vdW-DF2": 0.58, "optB88-vdW": 0.74, "HSE06-D3(BJ)": 0.63, "ωB97M-V": 0.71, "spread": "0.16 eV (24%)"}, "vibrations": "calculated", "log10_prefactor_per_second_at_250_C": 12.5}}}, "inhibitor_on_the_clean_surfaces": {"TiN(100)": {"cell": "1.16 nm², 104 atoms before the gas, 3×3 k-points and 510 eV", "whole_molecule": {"held_by": "1 bond between its S and the face's Ti", "shortest_distances_Å": {"its S to the face's Ti": 2.68}, "bader_charge_of_the_bound_molecule_e": -0.04, "binding_energy_eV": {"r²SCAN+rVV10": -1.06, "rev-vdW-DF2": -0.93, "optB88-vdW": -1.07, "spread": "0.14 eV (13%)"}, "vibrations": "calculated", "desorption": {"log10_prefactor_per_second_at_250_C": 17.6, "log10_rate_constant_per_second": {"r²SCAN+rVV10": [6.0, 8.3, 9.8], "rev-vdW-DF2": [7.6, 9.6, 10.8], "optB88-vdW": [5.9, 8.2, 9.7], "spread": [1.7, 1.4, 1.1]}}}, "fastest_reaction_by_r²SCAN+rVV10_at_250_C": {"equation": "BuSH → SBu* + H*, by S–H scission, with the H going to the face's N", "doubts": ["Some of these results are doubtful; see the notes after them."], "sort": "scission of its S–H bond at the face's N", "lengths_at_its_top_Å": {"S–H, parting": 1.55, "H–N, forming": 1.45}, "bader_charge_of_the_gas's_atoms_at_its_end_e": -0.27, "vibrations": "calculated and estimated", "log10_prefactor_per_second_at_250_C": 13.4, "notes_on_the_results": {"doubts": ["By r²SCAN+rVV10 at 250 °C its H could return within a second, so its rate holds only if that H is carried off."]}}, "other_reactions": [{"equation": "BuSH → SBu* + H*, by S–H scission, on the face's metal atoms"}, {"equation": "BuSH → SH* + C₄H₉*"}]}, "SiO₂": {"cell": "1.45 nm², 101 atoms before the gas, 1×1 k-points and 540 eV", "whole_molecule": {"held_by": "2 hydrogen bonds between its S and the face's H", "shortest_distances_Å": {"its S to the face's H": 2.17}, "bader_charge_of_the_bound_molecule_e": 0.09, "binding_energy_eV": {"r²SCAN+rVV10": -0.94, "rev-vdW-DF2": -0.9, "optB88-vdW": -1.14, "HSE06-D3(BJ)": -1.03, "ωB97M-V": -0.94, "spread": "0.24 eV (26%)"}, "vibrations": "calculated", "desorption": {"log10_prefactor_per_second_at_250_C": 17.4, "log10_rate_constant_per_second": {"r²SCAN+rVV10": [7.6, 9.5, 10.8], "rev-vdW-DF2": [8.1, 9.9, 11.1], "optB88-vdW": [5.2, 7.5, 9.1], "HSE06-D3(BJ)": [6.5, 8.6, 10.0], "ωB97M-V": [7.6, 9.5, 10.8], "spread": [2.9, 2.4, 2.0]}}}, "fastest_reaction_by_r²SCAN+rVV10_at_250_C": {"equation": "OH* + BuSH → SBu* + H₂O", "sort": "condensation of its S–H with the face's O–H group", "lengths_at_its_top_Å": {"S–H, parting": 1.68, "Si–O, parting": 1.74, "H–O, forming": 1.16, "Si–S, forming": 2.47}, "desorption_barrier_of_the_by_product_eV": {"r²SCAN+rVV10": 0.2, "rev-vdW-DF2": 0.06, "optB88-vdW": 0.13, "HSE06-D3(BJ)": 0.06, "ωB97M-V": 0.17, "spread": "0.14 eV (70%)"}, "vibrations": "calculated", "log10_prefactor_per_second_at_250_C": 11.9}, "other_reactions": [{"equation": "BuSH → SBu* + H*, by S–H scission, opening one of the face's Si–O bonds", "notes_on_the_results": {"doubts": ["At 250 °C its product mostly falls back.", "A path with a saddle 0.12 eV lower was passed over, for its poorer product or its other stages."]}}]}}, "inhibitor_layers": {"TiN(100)": {"form": "a layer of C₄H₉S from BuSH, held by S–Ti bonds (BuSH → C₄H₉S* + ½ H₂)", "doubts": ["Some of these results are doubtful; see the notes after them."], "molecules_in_the_cell": 10, "molecules_per_nm2": 5.6, "height_Å": 7.6, "bonds_to_the_face": {"S–Ti": {"for_each_molecule": 1.8, "mean_Å": 2.59}}, "share_of_the_face_hidden_from_above": 1.0, "widest_opening_from_above_Å": 0.1, "widest_opening_with_one_missing_Å": 0.3, "energy_of_adding_the_first_eV": {"r²SCAN+rVV10": -1.57, "rev-vdW-DF2": -1.33, "optB88-vdW": -1.49, "spread": "0.24 eV (15%)"}, "loss_by_heat": {"equation": "C₄H₉S* → C₄H₉* + S*", "doubts": ["Like thiolates on this face pass their alkyl to a neighbour's S, over far lower tops. No such path was calculated here, so the layer may go sooner than this.", "Some of these results are doubtful; see the notes after them."], "reaction_energy_eV": {"r²SCAN+rVV10": 2.25, "rev-vdW-DF2": 2.47, "optB88-vdW": 2.38, "spread": "0.22 eV (10%)"}, "vibrations": "calculated and estimated", "notes_on_the_results": {"doubts": ["By r²SCAN+rVV10 at 250 °C its product mostly falls back, so its rate of crossing is an upper limit on its decomposing by this path.", "A stretch of its way has no located saddle, and a higher one may lie there.", "In C₄H₉S* → C₄H₉* + S* nothing was followed to the gas. Its products lie where the path ended, which may be far above their lowest places. So the molecule may decompose nearly as fast as it crosses that top.", "The layer is crowded, in that its weakest molecule gains up to 0.6 eV less than a lone one in r²SCAN+rVV10. Any one molecule's loss can relieve that, so a fast loss may only thin the layer."]}}, "loss_by_H₂O": {"equation": "C₄H₉S* + H₂O → BuSH + OH*", "doubts": ["Some of these results are doubtful; see the notes after them."], "reaction_energy_with_the_by_product_in_the_gas_eV": {"r²SCAN+rVV10": 0.36, "rev-vdW-DF2": 0.4, "optB88-vdW": 0.53, "spread": "0.17 eV (47%)"}, "vibrations": "calculated", "log10_rate_per_molecule_per_second": {"r²SCAN+rVV10": [4.9], "rev-vdW-DF2": [4.6, 4.9, 4.6], "optB88-vdW": [3.1, 4.0, 4.5]}, "notes_on_the_results": {"doubts": ["This is of H₂O's binding. The face has rearranged under the bound molecule, in that 1 of its Ti–S bonds parted. The binding includes that, and no barrier to it was searched for.", "The layer is crowded, in that its weakest molecule gains up to 0.6 eV less than a lone one in r²SCAN+rVV10. Any one molecule's loss can relieve that, so a fast loss may only thin the layer."]}}, "notes_on_the_results": {"doubts": ["The program warned of the cell with 8 molecules (density in vacuum).", "The program warned of the cell with 10 molecules (density in vacuum).", "The program warned of the cell with 11 molecules (density in vacuum)."]}}, "SiO₂": {"form": "a layer of C₄H₉S from BuSH, held by S–Si bonds, in place of some of the face's OH (BuSH + OH* → C₄H₉S* + H₂O)", "molecules_in_the_cell": 5, "molecules_per_nm2": 3.4, "height_Å": 3.5, "bonds_to_the_face": {"S–Si": {"for_each_molecule": 1.0, "mean_Å": 2.11}}, "share_of_the_face_hidden_from_above": 0.94, "widest_opening_from_above_Å": 1.6, "widest_opening_with_one_missing_Å": 2.4, "face's_protons_left_in_the_cell": {"O–H": 1}, "energy_of_adding_the_first_eV": {"r²SCAN+rVV10": 0.24, "rev-vdW-DF2": 0.19, "optB88-vdW": 0.06, "HSE06-D3(BJ)": 0.06, "ωB97M-V": 0.2, "spread": "0.18 eV (75%)"}, "notes_on_the_results": {"doubts": ["By r²SCAN+rVV10 this form wouldn't be taken up in 100 s at 100 Pa and then stay for a second, between 100 and 300 °C, so the layer may not form.", "At 200 °C, with the inhibitor at 100 Pa and what it gives off at 0.1 Pa, this layer's free energy is about 1.7 eV a cell above that of the clean face, by r²SCAN+rVV10 and a lone molecule's thermal terms. So it would fill only with more of the inhibitor, or less of that gas."]}}}, "precursor_on_a_full_layer": {"TiN(100)": {"cell": "1.78 nm², with 300 atoms in the slab and its layer, 2×2 k-points and a cutoff of 510 eV", "not_searched": ["The clean face's reaction LaCp₃ → C₁₅H₁₄La* + H*, by C–H scission, with the H going to the face's N wasn't searched here."], "whole_molecule": {"held_by": "no bond or hydrogen bond, going by distances", "shortest_distances_Å": {"its La to an inhibitor's H": 2.83}, "height_of_its_La_above_the_undisturbed_layer's_highest_heavy_atom_Å": 3.3, "bader_charge_of_the_bound_molecule_e": 0.0, "binding_energy_eV": {"r²SCAN+rVV10": -0.72, "rev-vdW-DF2": -0.62, "optB88-vdW": -0.9, "spread": "0.28 eV (39%)"}, "vibrations": "estimated", "desorption": {"log10_prefactor_per_second_at_250_C": 17.6, "log10_rate_constant_per_second": {"r²SCAN+rVV10": [10.3, 11.7, 12.6], "rev-vdW-DF2": [11.5, 12.7, "at once"], "optB88-vdW": [8.1, 10.0, 11.2], "spread": [3.4, 2.7, null]}}}, "notes_on_the_results": {"doubts": ["The search met a form of the layer that lies 0.61 eV below the one that it was given, and its energies count from that."]}}, "SiO₂": "It wasn't calculated, since this layer isn't shown to stay at any of these temperatures, by any of the methods."}, "precursor_on_a_layer_with_one_molecule_missing": {"TiN(100)": {"cell": "1.78 nm², with 286 atoms in the slab and its layer, 2×2 k-points and a cutoff of 510 eV", "not_searched": ["The clean face's reaction LaCp₃ → C₁₅H₁₄La* + H*, by C–H scission, with the H going to the face's N wasn't searched here."], "whole_molecule": {"held_by": "bonding of its La to an inhibitor's C", "shortest_distances_Å": {"its La to an inhibitor's C": 3.2}, "height_of_its_La_above_the_undisturbed_layer's_highest_heavy_atom_Å": 2.5, "bader_charge_of_the_bound_molecule_e": 0.0, "binding_energy_eV": {"r²SCAN+rVV10": -0.83, "rev-vdW-DF2": -0.73, "optB88-vdW": -1.04, "spread": "0.31 eV (37%)"}, "vibrations": "estimated", "desorption": {"log10_prefactor_per_second_at_250_C": 18.4, "log10_rate_constant_per_second": {"r²SCAN+rVV10": [9.5, 11.3, 12.4], "rev-vdW-DF2": [10.6, 12.2, "at once"], "optB88-vdW": [7.0, 9.2, 10.7], "spread": [3.6, 3.0, null]}}}, "notes_on_the_results": {"doubts": ["The search met a form of the layer that lies 0.19 eV below the one that it was given, and its energies count from that."]}}, "SiO₂": "It wasn't calculated, since this layer isn't shown to stay at any of these temperatures, by any of the methods."}, "comparison": {"about": "These are calculated steps on ideal slabs, and no forecast of whether or where a film grows, even where the methods agree. A rule that we built on such steps called 22 of 50 published cases of selective deposition rightly (44%), where always saying “no selectivity” gets 25. What follows comes from the same states as the rates above. The precursor's uptake is how often an empty site gains it for at least a second. Where the bound molecule stays that long, every collision is assumed to count, less any that a calculated saddle before that state turns back. Otherwise it's the collisions times the chance of its likeliest reaction that leaves its central atom there. It has a range where a product can fall back or carry that atom off, or where the whole molecule, if it ignored its neighbours, would fill most sites but leaves within a second, as the further step that uses that state up takes a second or no time. Where r²SCAN+rVV10 has a by-product leave within that second, its calculated exit is the further step, and gives no range. By our own criterion the inhibitor stays where a lone molecule takes the layer's form within 100 s at 100 Pa, and then can't return to the gas within a second. A form that loses an H to a metal, or an acidic one to a bare metallic nitride's N or a metal's adsorbed O (whose hop to the metal is assumed), stays instead unless it's over 0.2 eV uphill in free energy, with that H adsorbed or gone as H₂ at 0.1 Pa, and always where we lack the H's energy. The layer is then taken to be complete, unless heat removes one of its molecules, or takes one over the top of a scission on a metal (other than a β hydrogen's), within a second, which may only thin it, and the precursor then has no rate. Nor has it where a form that wouldn't last crosses such a top, or loses one of two fragments other than H, sooner than it returns to the gas. Otherwise, where no form stays the surface is taken to be clean, though a few molecules may still break there, and where only another form does, whose layer wasn't calculated, the precursor has no rate. A layer is full by our own cut-off on what a further molecule gains, and a missing molecule's site is as it was before the inhibitor came. Further bonds, cross-links and reactions of a molecule's leftover ligands are left out, and only a few sorts of loss were searched. A form that has given off a by-product is assumed not to return, though on a hydroxylated oxide it might, by taking a neighbouring OH's proton.", "the_inhibitor's_fate": {"TiN(100)": {"note": "These leave out a possible way of decomposing, which wasn't searched.", "r²SCAN+rVV10": ["stays", "stays", "stays"], "rev-vdW-DF2": ["stays", "stays", "stays"], "optB88-vdW": ["stays", "stays", "stays"]}, "SiO₂": {"r²SCAN+rVV10": ["reacts too slowly to stay", "reacts too slowly to stay", "reacts too slowly to stay"], "rev-vdW-DF2": ["reacts too slowly to stay", "reacts too slowly to stay", "reacts too slowly to stay"], "optB88-vdW": ["reacts too slowly to stay", "reacts too slowly to stay", "reacts too slowly to stay"], "HSE06-D3(BJ)": ["reacts too slowly to stay", "reacts too slowly to stay", "reacts too slowly to stay"], "ωB97M-V": ["reacts too slowly to stay", "reacts too slowly to stay", "reacts too slowly to stay"]}}, "log10_of_the_precursor's_uptake_on_TiN(100)_over_that_on_SiO₂": {"without the inhibitor": {"r²SCAN+rVV10": ["-2.3 to 0.0", "-2.8 to 0.0", "-3.1 to 0.0"], "rev-vdW-DF2": ["-6.3 to 0.0", "-6.0 to -0.1", "-5.7 to -0.3"], "optB88-vdW": ["-2.8 to 0.0", "-3.2 to 0.0", "-3.4 to 0.0"], "spread": [4.0, 3.2, 2.6]}}, "at_250_C": {"the inhibitor": "By r²SCAN+rVV10, on TiN(100) the inhibitor stays, and on SiO₂ it reacts too slowly to stay. On TiN(100) the layer's form lasts only if the H that it loses is carried off. On TiN(100) H₂O removes a better-held molecule of the layer in about 10^-5 s (C₄H₉S* + H₂O → BuSH + OH*, +0.4 eV), which may only thin it, as it's crowded. What that leaves can differ from the calculated gap. On TiN(100) the layer may decompose far sooner than calculated, by a scission that wasn't searched.", "without the inhibitor": "By r²SCAN+rVV10, on TiN(100) the precursor is taken up by reacting (LaCp₃ → C₁₅H₁₄La* + H*, by C–H scission, on the face's metal atoms), at about 10^1 s⁻¹, or at about 10^4 s⁻¹ if the product of another path (LaCp₃ → La(C₅H₅)₂* + C₅H₅*), which can fall back, is used up at once. On TiN(100) that holds only if the H that it loses doesn't return. On SiO₂ the precursor is taken up by reacting (O–H* + LaCp₃ → O–La(C₅H₅)₂* + CpH), at about 10^4 s⁻¹. Its calculated uptake is left undecided between the two by all 3 methods. It's over 1 s⁻¹ on both by r²SCAN+rVV10 and optB88-vdW."}}, "run_times": {"about": "Measured hours of all the calculations that this pair draws on, most of which other records share. A card is a GPU.", "programs": ["dft", "dft", "PET-MAD-S 1.6.0", "simple-dftd3 1.7"], "r²SCAN+rVV10": {"core_hours": 2564.28}, "rev-vdW-DF2": {"core_hours": 209.98}, "optB88-vdW": {"core_hours": 301.02}, "HSE06-D3(BJ)": {"core_hours": 13.84, "card_hours": 0.09}, "ωB97M-V": {"core_hours": 17.59, "card_hours": 0.15}, "searches, and other runs": {"core_hours": 1123.0, "card_hours": 0.2}}}